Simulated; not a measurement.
{"formula": "Rb2Ca2BiP", "space_group": "P4mm", "property": "effective masses", "method": {"name": "r²SCAN+rVV10 without spin–orbit coupling or phonons, as the bare bands' conductivity masses, averaged over each edge's carriers at 300 K", "program": "The DFT code and BoltzTraP2 26.3.1", "known_error": "Without spin–orbit coupling, masses in compounds of Tl, Pb, Bi, Po or At can be far off, and in our tests on two lead chalcogenides were about four times the measured ones or more."}, "notes": ["A carrier's mass is the harmonic mean over directions.", "The distance to the next band is the least at one k-point, among the states within 0.1 eV of the edge.", "Spin–orbit coupling on its heavy atoms can change the masses markedly.", "Spin–orbit coupling splits a degenerate valence top, and can make the holes' density-of-states mass lighter.", "Values are capped at 50 mₑ. A heavier mass is only rough, and the interpolation's noise can make it far too light.", "The remaining notes are on the crystal's structure and ground state.", "Without spin–orbit coupling, the gap in r²SCAN+rVV10 of a compound of Pb, Bi or Po can be far wider than the real one, as it is in PbTe and Bi₂Te₃.", "With spin–orbit coupling a gap in r²SCAN+rVV10 is usually too narrow, so it needn't be nearer the real one than the gap without."], "structure": {"cell": {"a": 5.204, "c": 8.209}, "sites": [["Rb", "1a", 0, 0, 0], ["Rb", "1b", 0.5, 0.5, 0.2599], ["Ca", "2c", 0.5, 0, 0.6556], ["Bi", "1a", 0, 0, 0.4344], ["P", "1b", 0.5, 0.5, 0.8164]], "relaxed_in": "r²SCAN+rVV10", "starting_structure": "a calculated one from the Open Quantum Materials Database"}, "values": {"electron_mass_mₑ": 0.24, "electron_masses_by_direction_mₑ": {"in the ab plane": 0.22, "along c": 0.29}, "electron_density_of_states_mass_mₑ": 0.24, "effective_density_of_conduction_states_at_300_K_per_cm3": 2.9e+18, "conduction_bottom_at": "Γ", "distance_to_the_next_conduction_band_eV": 0.82, "hole_mass_mₑ": 1.9, "hole_masses_by_direction_mₑ": {"in the ab plane": 1.3, "along c": "over 50"}, "hole_density_of_states_mass_mₑ": 12, "effective_density_of_valence_states_at_300_K_per_cm3": 1e+21, "valence_top_at": "Z", "distance_to_the_next_valence_band_eV": 0.0}, "ground_state": {"method": "r²SCAN+rVV10", "program": "dft", "energy_above_hull_meV_per_atom": 32, "magnetic_order": "none"}, "notes_on_the_results": {"notes": ["The valence band comes within 0.02 eV of its top at Γ too.", "Holes, whose edge lies at Z: 1.26 mₑ in the ab plane and 170 along c, with a harmonic mean of 1.89. Their band comes within 0.02 eV of that edge at Γ, where the gap counts as direct. Their density-of-states mass, with all bands and valleys, is 11.8 mₑ. Two bands meet at the edge, to within 5 meV."]}, "run_times": {"this_property": ["r²SCAN+rVV10 single point with band energies, 2 runs (6 atoms, 36 k-points): 5 s (bands at 1 k-point) and 15 s (bands at 39 k-points) on 4 vCPUs.", "r²SCAN+rVV10 single point with band energies, 5 runs (6 atoms, 36 k-points): from 8 s (bands at 181 k-points) to 13 s (bands at 320 k-points) on 16 vCPUs, summing to 46 s.", "BoltzTraP2, band interpolation and Boltzmann transport (6 atoms, 5 bands, 684 irreducible k-points): 16 s on 4 vCPUs (AMD EPYC).", "Together these used 15 vCPU-minutes."]}}